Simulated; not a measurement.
{"formula": "Cs3PbCo2F9", "space_group": "P-3m1", "property": "band gap", "method": {"name": "HSE06, without phonons or spin–orbit coupling, but for the values that name the coupling", "program": "dft", "known_error": "In our tests on 44 magnetic insulators of 3d metals, HSE06 missed the measured gap, mostly an edge of absorption, by 0.7 eV on average, and was usually too wide."}, "notes": ["Excitations within a partly filled d shell can absorb light far below this gap.", "That is with the moments along c, and is only an estimate, since a magnet's band edges may be other states in the two methods.", "The remaining notes are on the crystal's structure and ground state.", "r²SCAN+U can choose the wrong magnetic order, or give one to a crystal that really has none."], "values": {"band_gap_eV": 5.14, "gap_type": "indirect", "valence_top_at": "H", "conduction_bottom_at": "Γ", "least_direct_gap_eV": 5.2, "least_direct_gap_at": "H", "band_gap_with_spin_orbit_eV": 5.08, "sizes_of_the_largest_moments_within_atomic_spheres_μB": {"Co": 2.66}}, "structure": {"cell": {"a": 6.223, "c": 7.673}, "sites": [["Cs", "1a", 0, 0, 0], ["Cs", "2d", "1/3", "2/3", 0.3269], ["Pb", "1b", 0, 0, 0.5], ["Co", "2d", "1/3", "2/3", 0.851], ["F", "3e", 0.5, 0, 0], ["F", "6i", 0.1808, 0.8192, 0.691]], "relaxed_in": "r²SCAN+U (U = 2.3 eV on Co)", "starting_structure": "a calculated one from the Alexandria database"}, "ground_state": {"method": "r²SCAN+U", "program": "dft", "energy_above_hull_meV_per_atom": 10, "band_gap_eV": 3.98, "band_gap_with_spin_orbit_eV": 3.93, "magnetic_order": "antiferromagnetic"}, "notes_on_the_results": {"notes": ["The gap with spin–orbit coupling is HSE06's, less the 0.06 eV that the coupling takes from the gap in r²SCAN+U on this structure."]}, "run_times": {"this_property": ["HSE06 single point with band energies (15 atoms, 18 k-points, bands at 2 k-points, spin-polarised): 20 s on 16 vCPUs (AMD EPYC)."]}}